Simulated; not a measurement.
{"formula": "TaPd2Se3", "space_group": "P2_1/m", "property": "one free layer's structure and bands, and the energy to peel it off the crystal", "method": {"name": "r²SCAN+rVV10", "program": "dft", "known_error": "In our tests its exfoliation energies lay within the wide scatter of measurements for three crystals and 35% under the one measurement for a fourth, and of gapless layers only graphene has been compared, whose work function it put 0.3 eV too low."}, "notes": ["The layer's values leave out spin–orbit coupling.", "The shortest contact between the crystal's layers is Se–Se.", "The layer was relaxed with about 14 Å of vacuum between its images, keeping its symmetry, and wasn't tested for distortions or unstable vibrations. Its cell is converged to about 0.3% by its stress, with any steps made between relaxations in fixed cells.", "The space group and the ground state are the bulk crystal's, as are the sizes of the errors in the later notes, though their warnings about the method hold for the layer too."], "values": {"exfoliation_energy_meV_per_Å2": 23.8, "exfoliation_energy_meV_per_atom": 80, "layer_band_gap_eV": 0.0, "layer_states_at_fermi_level_per_eV_per_atom": 0.28, "layer_work_function_eV": 5.24, "layer_magnetic_order": "none", "layer_thickness_between_outermost_nuclei_Å": 3.74, "layer_strain_when_freed_percent": -0.2, "layer_spacing_in_the_crystal_Å": 6.27, "shortest_contact_between_layers_Å": 3.39}, "structure": {"free_layer": {"layer_group_in_its_standard_setting": "p2_1/m11", "cell": {"a": 3.556, "b": 11.254, "gamma": 90.0}, "columns": ["element", "x", "y", "height_Å"], "atoms": [["Pd", 0.75, 0.9711, -0.951], ["Pd", 0.25, 0.4059, -0.002], ["Pd", 0.75, 0.5941, 0.002], ["Pd", 0.25, 0.0289, 0.951], ["Ta", 0.75, 0.2049, -0.167], ["Ta", 0.25, 0.7951, 0.167], ["Se", 0.25, 0.1157, -1.869], ["Se", 0.75, 0.7577, -1.739], ["Se", 0.75, 0.3886, -1.654], ["Se", 0.25, 0.6114, 1.654], ["Se", 0.25, 0.2423, 1.739], ["Se", 0.75, 0.8843, 1.869]], "relaxed_in": "r²SCAN+rVV10"}, "bulk_crystal": {"cell": {"a": 7.22, "b": 3.562, "c": 9.925, "beta": 99.38}, "sites": [["Pd", "2e", 0.0778, 0.25, 0.4232], ["Pd", "2e", 0.6113, 0.25, 0.0889], ["Ta", "2e", 0.2121, 0.25, 0.7035], ["Se", "2e", 0.5572, 0.25, 0.8102], ["Se", "2e", 0.688, 0.25, 0.4687], ["Se", "2e", 0.9644, 0.25, 0.1668]], "relaxed_in": "r²SCAN+rVV10", "starting_structure": "a calculated one from the Alexandria database"}}, "ground_state": {"method": "r²SCAN+rVV10", "program": "dft", "energy_above_hull_meV_per_atom": 101, "magnetic_order": "none"}, "run_times": {"this_property": ["r²SCAN+rVV10 single point, 13 runs (12 atoms): from 17 s (80 k-points, cell with vacuum) to 2.2 min (880 k-points) on 16 vCPUs (Intel Xeon), summing to 12 min.", "r²SCAN+rVV10 relaxation in a fixed cell, 4 runs (12 atoms, 80 k-points, cell with vacuum): from 25 s (6 steps) to 36 s (4 steps) on 16 vCPUs, summing to 2.0 min.", "r²SCAN+rVV10 single point with band energies (12 atoms, 80 k-points, bands at 118 k-points, cell with vacuum): 26 s on 16 vCPUs (Intel Xeon).", "Together these used 3.8 vCPU-hours."]}}